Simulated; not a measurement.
{"formula": "ZrTiCuIn", "space_group": "P4mm", "property": "relaxed structure and formation energy", "method": {"name": "r²SCAN", "program": "dft", "known_error": "On alloys and other crystals with few anions or none in our tests, it missed measured formation enthalpies by 0.05 eV per atom and volumes by 1.5% on average. Its competing phases and elements may have used any of our builds. Put on one zero, their energies agreed within 0.13 meV per atom in nine of ten, but about one magnetic run in fifty ended in another state."}, "notes": ["A learned potential took the relaxation's first steps, and DFT finished it. No distortion of lower symmetry was looked for, except any that an order of spins or orbitals brings, so the crystal may be unstable against one.", "The hull is built from a list of measured and predicted phases of these elements, in the same method. Most of those were relaxed by a learned potential and then loosely by DFT, which in a few left the potential's cell as it was.", "In our tests the cohesive energies of 22 transition metals missed by 0.4 eV per atom on average, and a compound carries its elements' errors in proportion.", "The states at the Fermi level are averaged over about 0.1 eV.", "Our list of phases has no other structure of this formula, so none was compared.", "r²SCAN can give a metal moments that are too large, or that the real one lacks, and can choose the wrong order."], "structure": {"cell": {"a": 3.142, "c": 7.375}, "sites": [["Zr", "1a", 0, 0, 0], ["Ti", "1a", 0, 0, 0.4337], ["Cu", "1b", 0.5, 0.5, 0.2425], ["In", "1b", 0.5, 0.5, 0.7042]], "relaxed_in": "r²SCAN", "before_relaxation": {"source": "a calculated one from the Alexandria database", "space_group": "P4mm", "cell": {"a": 3.097, "c": 7.655}, "sites": [["Zr", "1a", 0, 0, 0], ["Ti", "1a", 0, 0, 0.4417], ["Cu", "1b", 0.5, 0.5, 0.2435], ["In", "1b", 0.5, 0.5, 0.707]]}}, "values": {"formation_energy_eV_per_atom": -0.205, "energy_above_hull_meV_per_atom": 96, "cohesive_energy_eV_per_atom": 4.37, "band_gap_eV": 0.0, "states_at_fermi_level_per_eV_per_atom": 0.47, "unenhanced_sommerfeld_coefficient_mJ_per_K2_per_mol_of_atoms": 1.11, "density_g_per_cm3": 7.24, "volume_Å3_per_atom": 18.2, "magnetic_order": "antiferromagnetic", "kind_of_order_is_decided_in_this_method": true, "net_moment_μB_per_formula_unit": 0.0, "dimensions_of_bonding": 3, "is_polar": true, "nearest_neighbours_Å": {"Ti–Cu": 2.63, "Zr–Cu": 2.85, "Ti–In": 2.99}, "neighbours": {"Zr": "4 Cu at 2.85 Å, 4 In at 3.11 Å, 4 Zr at 3.14 Å and 1 Ti at 3.20 Å", "Ti": "4 Cu at 2.63 Å, 4 In at 2.99 Å, 4 Ti at 3.14 Å and 1 Zr at 3.20 Å", "Cu": "4 Ti at 2.63 Å, 4 Zr at 2.85 Å and 4 Cu at 3.14 Å", "In": "4 Ti at 2.99 Å, 4 Zr at 3.11 Å and 4 In at 3.14 Å"}, "shortest_distances_of_other_pairs_Å": {"Cu–In": 3.41}, "lowest_mixture_of_other_formulas": [{"formula": "Zr2Cu2In", "space_group": "P4_2/mnm", "share_of_atoms": 0.625, "formation_energy_eV_per_atom": -0.344, "structure_is_from": "OQMD"}, {"formula": "Ti2In", "space_group": "I4/mmm", "share_of_atoms": 0.375, "formation_energy_eV_per_atom": -0.227, "structure_is_from": "OQMD"}], "energy_above_that_mixture_meV_per_atom": 96}, "notes_on_the_results": {"notes": ["The formation energy is relative to ω-Zr (lower in r²SCAN than its usual form), ω-Ti (lower in r²SCAN than its usual form), fcc Cu and tetragonal In."]}, "run_times": {"relaxation_and_ground_state": ["The learned potential PET-MAD, first guess at the structure, which DFT may not use (4 atoms): 12 s on 4 vCPUs (AMD EPYC).", "r²SCAN single point, 10 runs: from 5 s (4 atoms, 432 k-points, light settings) to 35 s (8 atoms, 256 k-points, spin-polarised, light settings) on 4 vCPUs, summing to 2.9 min.", "r²SCAN single point, 2 runs (spin-polarised): 21 s (16 atoms, 108 k-points, light settings) and 22 s (8 atoms, 1,452 k-points) on 16 vCPUs (AMD EPYC).", "r²SCAN relaxation (4 atoms, 576 k-points, spin-polarised, 7 steps): 33 s on 4 vCPUs (AMD EPYC).", "r²SCAN relaxation, 3 runs (spin-polarised): from 13 s (8 atoms, 288 k-points, 6 steps) to 32 s (4 atoms, 2,890 k-points, 6 steps) on 16 vCPUs (AMD EPYC), summing to 72 s.", "r²SCAN single point with band energies (8 atoms, 1,452 k-points, bands at 162 k-points, spin-polarised): 26 s on 16 vCPUs (AMD EPYC).", "Together these used 52 vCPU-minutes."]}}